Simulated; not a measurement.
{"formula": "CaGa2Sb2O7", "space_group": "R32", "property": "band gap under pressure", "method": {"name": "r²SCAN, from cells of slightly less and more volume with the shape and atoms relaxed, at 0 K", "program": "dft", "known_error": "In our tests of r²SCAN on nine mostly stiff crystals without moments, the gap's dE/d ln V was on average 1.0 eV from the measured one and its dE/dP 7 meV per GPa, though a soft crystal's error per GPa can be many times that."}, "notes": ["The slopes leave out spin–orbit coupling, which can change them.", "The remaining notes are on the crystal's structure and ground state.", "The gap in r²SCAN is typically 20 to 30% too narrow, by our tests."], "structure": {"cell": {"a": 5.334, "c": 23.166}, "sites": [["Ca", "3a", 0, 0, 0], ["Ga", "6c", 0, 0, 0.4221], ["Sb", "6c", 0, 0, 0.2237], ["O", "3b", 0, 0, 0.5], ["O", "18f", 0.0115, 0.6446, 0.9361]], "relaxed_in": "r²SCAN", "starting_structure": "a calculated one, made by putting other elements into a structure from the Materials Project or the Crystallography Open Database and relaxing it with the learned potential PET-OMat"}, "values": {"gap_slope_with_pressure_meV_per_GPa": -37.1, "gap_slope_with_log_volume_eV": 2.22, "least_direct_gap_slope_with_log_volume_eV": 1.4, "hydrostatic_bulk_modulus_GPa": 59.8}, "ground_state": {"method": "r²SCAN", "program": "dft", "energy_above_hull_meV_per_atom": 56, "band_gap_eV": 3.56, "band_gap_with_spin_orbit_eV": 3.55, "magnetic_order": "none"}, "notes_on_the_results": {"notes": ["With 2% less and more volume (steps of 0.02 in ln V), and the shape and atoms relaxed, the pressure changes by +1.23 and −1.16 GPa, which is a bulk modulus of 59.8 GPa. Each 1% of volume changes a by 0.25% and c by 0.51%.", "The r²SCAN gap changes by −46 meV when squeezed and by +42 meV when stretched, so dE/d ln V is 2.22 eV and dE/dP is −37.1 meV per GPa.", "The least direct gap changes by −30 meV when squeezed and by +26 meV when stretched, so its dE/d ln V is 1.40 eV and its dE/dP is −23.4 meV per GPa."]}, "run_times": {"this_property": ["r²SCAN relaxation in a fixed cell, 5 runs (12 atoms, 196 k-points): from 8 s (2 steps) to 21 s (4 steps) on 16 vCPUs, summing to 65 s.", "r²SCAN single point with band energies, 3 runs (12 atoms, 49 k-points, bands at 29 k-points): 14 to 17 s each on 4 vCPUs (Intel Xeon), summing to 46 s.", "Together these used 20 vCPU-minutes."]}}